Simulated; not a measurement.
{"formula": "Ca3In3Ga", "space_group": "C2/m", "property": "plasma frequency and Fermi velocity", "method": {"name": "r²SCAN", "program": "The DFT code and BoltzTraP2 26.3.1", "known_error": "In our tests on 28 metals, its plasma frequencies missed the measured ones by 13% in the median and were mostly too high, most of all in the magnets Fe and FeSn, at 1.7 and 2.6 times the measured."}, "notes": ["BoltzTraP2 interpolated the bands from 1093 irreducible k-points. The sums over the Fermi surface are at 300 K, without spin–orbit coupling. The plasma frequency is Drude's, unscreened. All electrons are taken to have one mean free path λ, which isn't calculated. Correlations that make electrons heavier are left out."], "structure": {"cell": {"a": 11.563, "b": 4.45, "c": 16.067, "beta": 108.43}, "sites": [["Ca", "4i", 0.0222, 0, 0.3824], ["Ca", "4i", 0.1082, 0, 0.9221], ["Ca", "4i", 0.2412, 0, 0.2352], ["In", "4i", 0.3512, 0, 0.4648], ["In", "4i", 0.388, 0, 0.9222], ["In", "4i", 0.4753, 0, 0.7668], ["Ga", "4i", 0.2714, 0, 0.6181]], "relaxed_in": "r²SCAN", "starting_structure": "a calculated one from the Alexandria database"}, "values": {"plasma_frequency_eV": 3.15, "rms_fermi_velocity_1e5_m_per_s": 4.94, "resistivity_times_mean_free_path_1e-16_ohm_m2": 27.3, "lowest_plasma_frequency_eV": 1.66, "highest_plasma_frequency_eV": 4.77, "resistivity_times_mean_free_path_along_best_axis_1e-16_ohm_m2": 12.9, "resistivity_times_mean_free_path_along_worst_axis_1e-16_ohm_m2": 74.4}, "ground_state": {"method": "r²SCAN", "program": "dft", "energy_above_hull_meV_per_atom": 43, "magnetic_order": "none"}, "notes_on_the_results": {"notes": ["The plasma frequency is 4.77 eV along b, 2.09 normal to the bc plane and 1.66 along c, with a root mean square of 3.15. On their own k-mesh, these sums have 0.44 states per eV and atom at the Fermi level.", "The resistivity times λ is 12.9 × 10⁻¹⁶ Ω m² along b, 53.1 at 4° from the normal to the bc plane and 74.4 at 4° from c, with a harmonic mean of 27.3."]}, "run_times": {"this_property": ["r²SCAN single point with band energies, 7 runs (14 atoms, 120 k-points): from 17 s (bands at 64 k-points) to 67 s (bands at 1,093 k-points) on 16 vCPUs (AMD EPYC), summing to 5.0 min.", "BoltzTraP2, band interpolation and Boltzmann transport, 4 runs (14 atoms, 8 bands): from 4 s (64 irreducible k-points) to 11 s (1,093 irreducible k-points) on 4 vCPUs (AMD EPYC), summing to 26 s.", "Together these used 82 vCPU-minutes."]}}